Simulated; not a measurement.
{"formula": "LaCuGa3", "space_group": "I4mm", "property": "plasma frequency and Fermi velocity", "method": {"name": "r²SCAN", "program": "The DFT code and BoltzTraP2 26.3.1", "known_error": "In our tests on 28 metals, its plasma frequencies missed the measured ones by 13% in the median and were mostly too high, most of all in the magnets Fe and FeSn, at 1.7 and 2.6 times the measured."}, "notes": ["BoltzTraP2 interpolated the bands from 180 irreducible k-points. The sums over the Fermi surface are at 300 K, without spin–orbit coupling. The plasma frequency is Drude's, unscreened. All electrons are taken to have one mean free path λ, which isn't calculated. Correlations that make electrons heavier are left out."], "caution": "The crystal's structure or ground state is in some doubt; see the notes after the results.", "values": {"plasma_frequency_eV": 4.72, "rms_fermi_velocity_1e5_m_per_s": 7.24, "resistivity_times_mean_free_path_1e-16_ohm_m2": 17.4, "lowest_plasma_frequency_eV": 3.97, "highest_plasma_frequency_eV": 5.06, "resistivity_times_mean_free_path_along_best_axis_1e-16_ohm_m2": 15.9, "resistivity_times_mean_free_path_along_worst_axis_1e-16_ohm_m2": 21.6}, "structure": {"cell": {"a": 4.267, "c": 10.468}, "sites": [["La", "2a", 0, 0, 0], ["Cu", "2a", 0, 0, 0.3652], ["Ga", "2a", 0, 0, 0.5965], ["Ga", "4b", 0, 0.5, 0.2494]], "relaxed_in": "r²SCAN", "starting_structure": "a measured one from the Crystallography Open Database"}, "ground_state": {"method": "r²SCAN", "program": "dft", "energy_above_hull_meV_per_atom": 0, "magnetic_order": "none"}, "notes_on_the_results": {"notes": ["The plasma frequency is 5.06 eV in the ab plane and 3.97 along c, with a root mean square of 4.72.", "The resistivity times λ is 15.9 × 10⁻¹⁶ Ω m² in the ab plane and 21.6 along c, with a harmonic mean of 17.4.", "The remaining notes are on the crystal's structure and ground state.", "Learned potentials relaxed some other structures of this formula and put them higher, and DFT didn't calculate them, so one may still be lower."]}, "run_times": {"this_property": ["r²SCAN single point with band energies, 3 runs (5 atoms, 512 k-points): from 22 s (bands at 89 k-points) to 41 s (bands at 320 k-points) on 4 vCPUs (Intel Xeon), summing to 93 s.", "BoltzTraP2, band interpolation and Boltzmann transport, 2 runs (5 atoms, 3 bands): 9 s (89 irreducible k-points) and 9 s (180 irreducible k-points) on 4 vCPUs (Intel Xeon).", "Together these used 7.4 vCPU-minutes."]}}